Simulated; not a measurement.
{"formula": "MnMoN2", "space_group": "Pbcm", "property": "magnetic ground state among collinear orders", "method": {"name": "r²SCAN", "program": "dft", "known_error": "On insulators without a U in our tests, it told rightly whether a magnet has a net moment or is an antiferromagnet in 124 of 135, missed measured ordered moments by 0.4 μB on average, and gave an order to 9 of 22 that really have none. Its competing phases and elements may have used one too. Put on one zero, their energies agreed within 0.13 meV per atom in nine of ten, but about one magnetic run in fifty ended in another state."}, "notes": ["The moments are spins alone, and a site's is that within a sphere whose radius is about 0.4 of its atom's shortest bond."], "caution": "Some of these results are doubtful; see the notes after them.", "values": {"magnetic_order": "antiferromagnetic", "kind_of_order_is_decided_in_this_method": true, "net_moment_μB_per_formula_unit": 0.0, "site_moments_μB": {"Mn": [3.81, -3.81], "Mo": [0.09, -0.09]}, "list_of_orders": [{"order": "the ground state's order (spins opposed in 2/3 of the Mn–Mn pairs at 2.92 Å, 1/3 at 5.06 Å and none at 5.55 Å)", "energy_meV_per_magnetic_atom": -269}, {"order": "spins opposed in 2/3 of the Mn–Mn pairs at 2.92 Å, 1/3 at 5.06 Å and all at 5.55 Å", "energy_meV_per_magnetic_atom": -261}, {"order": "spins opposed in 2/3 of the Mn–Mn pairs at 2.92 Å, 2/3 at 5.06 Å and none at 5.55 Å", "energy_meV_per_magnetic_atom": -259}, {"order": "spins opposed in 2/3 of the Mn–Mn pairs at 2.92 Å, 2/3 at 5.06 Å and half at 5.55 Å", "energy_meV_per_magnetic_atom": -259}, {"order": "parallel spins", "energy_meV_per_magnetic_atom": 0}]}, "structure": {"cell": {"a": 2.896, "b": 5.037, "c": 11.014}, "sites": [["Mn", "4c", 0.2117, 0.25, 0], ["Mo", "4d", 0.2504, 0.249, 0.25], ["N", "8e", 0.2527, 0.5839, 0.6319]], "relaxed_in": "r²SCAN", "starting_structure": "a calculated one from the Materials Project"}, "ground_state": {"method": "r²SCAN", "program": "dft", "energy_above_hull_meV_per_atom": 11}, "notes_on_the_results": {"notes": ["By their coarse meshes of k-points, the list's energies can be several meV off.", "The crystal's relaxation began in space group P6_3/mmc with 8 atoms in the primitive cell, and didn't keep that symmetry.", "The crystal lies 11 meV per atom above another structure of this formula, one from our own calculations in space group P6_3/mmc.", "Spins are opposed in all of the Mn–Mn pairs at 2.80 Å and in all at 2.90 Å. The spins form (100) layers 1.2 to 1.7 Å apart, two up and two down. In the usual hexagonal axes of the undistorted crystal, they are (110) layers.", "This is the lowest state found from eight collinear starts. The list's distances and energies, per Mn, are from rougher runs with fewer k-points, on the structure relaxed from parallel spins. With the two compared states relaxed and with the full k-points, this state lies 307 meV per Mn below parallel spins. The list leaves out further states, from −258 up. In the list, the state at 0 is a metal.", "By our own fit to the orders' energies, the Mn–Mn pairs at 2.92 Å favour opposed spins, yet this order has 1/3 of them parallel. So a non-collinear order, which this search leaves out, is likely to be lower on the undistorted crystal, although this order's distortion can make up for that.", "Without a U, the gap in r²SCAN of a compound with moments on an open d shell can be several times too narrow."]}}